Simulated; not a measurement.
{"formula": "InRh2Te3", "space_group": "P-3m1", "property": "electric field gradients and quadrupole couplings", "method": {"name": "r²SCAN", "program": "dft", "known_error": "In our tests on 74 crystals, 83 quadrupole couplings of various elements lay typically 10% from the measured ones, and within 25% four times in five, though small ones can be far off."}, "notes": ["The gradients are for atoms at rest. Vzz is the tensor's principal value of largest size. A coupling is the size of eQVzz/h, for the isotope's tabulated quadrupole moment Q (Stone, IAEA, INDC(NDS)-0833, 2021). A site's number counts its element's sites in the structure's order.", "Spin–orbit coupling is left out, which can move the gradients at and beside In and Te. In our tests it moved some heavy elements' by next to nothing, and Bi's in Bi₂Se₃ by over half."], "caution": "Some of these results are doubtful; see the notes after them.", "structure": {"cell": {"a": 7.716, "c": 5.567}, "sites": [["In", "2d", "1/3", "2/3", 0.2911], ["Rh", "1a", 0, 0, 0], ["Rh", "3e", 0.5, 0, 0], ["Te", "6i", 0.1712, 0.8288, 0.7472]], "relaxed_in": "r²SCAN", "starting_structure": "a calculated one from the Alexandria database"}, "values": {"sites": {"In": {"Vzz_1e21_V_per_m2": -2.73, "asymmetry": 0.0, "Vzz_axis": "along c", "isotope": "115In", "quadrupole_coupling_size_MHz": 50.9, "highest_NQR_line_MHz": 8.49}, "Rh1": {"Vzz_1e21_V_per_m2": 1.27, "asymmetry": 0.0}, "Rh2": {"Vzz_1e21_V_per_m2": 6.78, "asymmetry": 0.72}, "Te": {"Vzz_1e21_V_per_m2": 7.43, "asymmetry": 0.72}}}, "ground_state": {"method": "r²SCAN", "program": "dft", "energy_above_hull_meV_per_atom": 89, "magnetic_order": "none"}, "notes_on_the_results": {"notes": ["By Löwdin's projections, In's p orbital along the axis of Vzz holds 0.58 electrons, and the two across it 0.53 each on average. These counts move charge from anions to cations, so they compare only between sites with like neighbours, and to about 0.03 electron. In our tests an imbalance of under 0.2 electron followed the gradient poorly.", "At Rh1, Rh2 and Te, a coarser mesh of k-points may change the gradient by up to a quarter, or by 0.04 × 10²¹ V/m² where it is small."]}, "run_times": {"this_property": ["r²SCAN single point with electric field gradients, 2 runs (12 atoms): 9 s (432 k-points) and 27 s (900 k-points) on 16 vCPUs.", "r²SCAN single point (12 atoms, 432 k-points): 14 s on 16 vCPUs (AMD EPYC).", "Together these used 13 vCPU-minutes."]}}